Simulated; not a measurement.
{"formula": "Ni2Ru3Ir6", "space_group": "P-1", "property": "Mössbauer parameters", "of": {"nucleus": "99Ru"}, "method": {"name": "r²SCAN", "program": "dft", "known_error": "In our tests its isomer shifts missed 11 measured ones by 0.06 mm/s on average, of a range of 1.9."}, "notes": ["The parameters are for atoms at rest. Velocities are for the γ ray of 89.4 keV. The coupling is eQVzz, for the excited level's tabulated quadrupole moment Q of +231 mb (Stone, IAEA, INDC(NDS)-0833, 2021). A site's number counts its element's sites in the structure's order.", "The isomer shift is against Ru metal, from the density at the nucleus by a straight line that is fitted to the measured shifts of 11 sites. Four of those are complex ions, which we calculated in salts of our own choice. We haven't compared this nucleus's calculated couplings with measured ones.", "Spin–orbit coupling is left out, which can move the gradients at and beside Ir. In our tests it moved some heavy elements' by next to nothing, and Bi's in Bi₂Se₃ by over half."], "structure": {"cell": {"a": 4.643, "b": 5.946, "c": 5.953, "alpha": 107.23, "beta": 104.95, "gamma": 97.44}, "sites": [["Ni", "2i", 0.2677, 0.4515, 0.0869], ["Ru", "1a", 0, 0, 0], ["Ru", "2i", 0.0882, 0.8177, 0.3682], ["Ir", "2i", 0.1822, 0.6334, 0.7331], ["Ir", "2i", 0.363, 0.2734, 0.4504], ["Ir", "2i", 0.4555, 0.0929, 0.8161]], "relaxed_in": "r²SCAN", "starting_structure": "a calculated one from the Alexandria database"}, "values": {"sites": {"Ru1": {"isomer_shift_mm_per_s": -0.11, "quadrupole_coupling_mm_per_s": 0.09, "Vzz_1e21_V_per_m2": 1.18, "asymmetry": 0.72, "Vzz_axis": "towards a neighbouring Ni"}, "Ru2": {"isomer_shift_mm_per_s": -0.11, "quadrupole_coupling_mm_per_s": 0.15, "Vzz_1e21_V_per_m2": 1.98, "asymmetry": 0.75, "Vzz_axis": "at 64° to its shortest bond (to Ir)"}}, "mean_isomer_shift_mm_per_s": -0.11}, "ground_state": {"method": "r²SCAN", "program": "dft", "energy_above_hull_meV_per_atom": 58, "magnetic_order": "none"}, "notes_on_the_results": {"notes": ["By Löwdin's projections, Ru1's d orbitals hold 7.23 electrons, and dxy + dx²−y² − (dxz + dyz)/2 − dz² is −0.05, with z along the axis of Vzz; Ru2's d orbitals hold 7.23 electrons, and dxy + dx²−y² − (dxz + dyz)/2 − dz² is −0.02, with z along the axis of Vzz. These counts move charge from anions to cations, so they compare only between sites with like neighbours, and to about 0.03 electron. A positive imbalance makes Vzz more positive, but uneven p orbitals, which aren't counted, often outweigh it."]}, "run_times": {"this_property": ["r²SCAN single point with electric field gradients, 2 runs (11 atoms): 48 s (672 k-points) and 62 s (1,350 k-points) on 16 vCPUs (Intel Xeon).", "r²SCAN single point (11 atoms, 630 k-points): 50 s on 16 vCPUs (Intel Xeon).", "Together these used 43 vCPU-minutes."]}}